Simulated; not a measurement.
{"series": "Capture at the (-3/-4) level of a vacancy on a cation's site, in several hosts", "what_changes": "the host", "about": "These values are gathered from the members' own records, and the series may have further members that aren't given here. A pair of members is compared in the methods that have both. The methods disagree on it if two put it in opposite orders, each by more than any stated margin, and it's otherwise too close to tell if one is within that margin. Signs are counted likewise. A percentage is null where the mean size is within the margin. Agreement between methods doesn't show that they're right.", "quantities": [{"quantity": "the level above the valence band, in eV", "methods_and_checks": ["DFT, in supercells of 120 to 224 sites, with the screened hybrid HSE06, r²SCAN with 1/ε∞ of exact exchange (DD-r²SCAN), the middle-range hybrid HISS and plain r²SCAN. Each has its own band edges and its own curves, along the line between the two charges' minima. A small v is a vacancy. HSE06's levels passed their lab check, missing 55 measured ones, mostly in Si, Ge and GaN, by 0.13 eV on average (10% of the gap), while HISS's and r²SCAN's failed it. HSE06's differences within a host missed by 0.14 eV, nearly their own mean size, its only three in oxides were about 0.4 eV too shallow, and no gate oxide or silicon nitride was checked."], "members": [{"member": "v_Sn in rutile SnO₂", "note": "Its own record has further notes.", "HSE06": 2.44, "DD-r²SCAN": 3.15, "HISS": 3.15, "r²SCAN": 1.59}, {"member": "v_Ti in tetragonal SrTiO₃", "note": "-3 is never the stable charge. Its own record has further notes. It's outside the gap in r²SCAN.", "HISS": 1.01, "r²SCAN": -0.04}, {"member": "v_Ti in rutile TiO₂", "note": "-3 is never the stable charge. Its own record has further notes. It's outside the gap in r²SCAN.", "DD-r²SCAN": 0.38, "HISS": 0.9}, {"member": "v_Ti in anatase TiO₂", "note": "-3 is never the stable charge.", "HSE06": 1.14, "DD-r²SCAN": 1.35, "r²SCAN": 0.42}, {"member": "v_Ge in rutile GeO₂", "note": "Its own record has further notes.", "HSE06": 2.03, "DD-r²SCAN": 2.75, "HISS": 2.7, "r²SCAN": 1.29}, {"member": "v_Zr in monoclinic ZrO₂", "note": "-3 is never the stable charge. Its own record has further notes.", "HSE06": 1.76, "DD-r²SCAN": 2.21, "HISS": 2.37, "r²SCAN": 1.06}, {"member": "v_Ge in quartz-type GeO₂", "note": "-3 is never the stable charge. Its own record has further notes.", "HSE06": 4.22, "DD-r²SCAN": 5.72, "HISS": 5.08, "r²SCAN": 3.23}, {"member": "v_Hf in Hf₀.₅Zr₀.₅O₂ in hafnia's polar orthorhombic form, with Hf and Zr in alternate (001) planes", "note": "-3 is never the stable charge. Its own record has further notes.", "DD-r²SCAN": 2.16, "HISS": 2.34, "r²SCAN": 0.99}, {"member": "v_Zr in Hf₀.₅Zr₀.₅O₂ in hafnia's polar orthorhombic form, with Hf and Zr in alternate (001) planes", "note": "-3 is never the stable charge. Its own record has further notes.", "HSE06": 1.82, "DD-r²SCAN": 2.26, "HISS": 2.45, "r²SCAN": 1.08}, {"member": "v_Hf in monoclinic HfO₂", "note": "-3 is never the stable charge. Its own record has further notes.", "HSE06": 1.91, "DD-r²SCAN": 2.42, "HISS": 2.52, "r²SCAN": 1.17}, {"member": "v_Si in β-Si₃N₄", "note": "Its own record has further notes.", "HSE06": 3.36, "DD-r²SCAN": 3.97, "HISS": 3.88, "r²SCAN": 2.82}, {"member": "v_Hf in polar orthorhombic HfO₂", "note": "-3 is never the stable charge. Its own record has further notes.", "HSE06": 1.91, "DD-r²SCAN": 2.38, "HISS": 2.53, "r²SCAN": 1.15}, {"member": "v_Si in zircon, ZrSiO₄", "note": "-3 is never the stable charge. Its own record has further notes.", "HSE06": 2.78, "DD-r²SCAN": 3.58, "HISS": 3.53, "r²SCAN": 1.98}, {"member": "v_Zr in zircon, ZrSiO₄", "note": "-3 is never the stable charge. Its own record has further notes.", "DD-r²SCAN": 2.6, "HISS": 2.5, "r²SCAN": 1.19}, {"member": "v_Si in orthorhombic Si₂N₂O", "note": "Its own record has further notes.", "HSE06": 4.45, "DD-r²SCAN": 5.44, "HISS": 5.03, "r²SCAN": 3.9}, {"member": "v_Hf in hafnon, HfSiO₄", "note": "-3 is never the stable charge. Its own record has further notes.", "HSE06": 1.96, "DD-r²SCAN": 2.79, "HISS": 2.61, "r²SCAN": 1.31}]}, {"quantity": "the mean of the two charges' relaxation energies, in eV", "methods_and_checks": ["DFT, in supercells of 120 to 224 sites, with the screened hybrid HSE06, r²SCAN with 1/ε∞ of exact exchange (DD-r²SCAN), the middle-range hybrid HISS and plain r²SCAN. Each has its own band edges and its own curves, along the line between the two charges' minima. A small v is a vacancy. These missed their lab check: 20 in HSE06, mostly in GaN, were too large by 0.17 eV on average (53% of their mean), as an offset and not a factor, though changes within a host were good to 28%."], "members": [{"member": "v_Sn in rutile SnO₂", "note": "Its own record has further notes.", "HSE06": 1.14, "DD-r²SCAN": 1.34, "HISS": 1.44, "r²SCAN": 0.73}, {"member": "v_Ti in tetragonal SrTiO₃", "note": "-3 is never the stable charge. Its own record has further notes. HSE06's, DD-r²SCAN's, HISS's and r²SCAN's rest on an extended curve.", "HSE06": 1.63, "DD-r²SCAN": 1.64}, {"member": "v_Ti in rutile TiO₂", "note": "-3 is never the stable charge. Its own record has further notes. HSE06's, DD-r²SCAN's, HISS's and r²SCAN's rest on an extended curve.", "HSE06": 1.49, "DD-r²SCAN": 1.46, "HISS": 1.75}, {"member": "v_Ti in anatase TiO₂", "note": "-3 is never the stable charge. HSE06's, DD-r²SCAN's and r²SCAN's rest on an extended curve.", "HSE06": 1.47, "DD-r²SCAN": 1.5, "HISS": 1.77, "r²SCAN": 1.09}, {"member": "v_Ge in rutile GeO₂", "note": "Its own record has further notes.", "HSE06": 1.25, "DD-r²SCAN": 1.48, "HISS": 1.63}, {"member": "v_Zr in monoclinic ZrO₂", "note": "-3 is never the stable charge. Its own record has further notes. r²SCAN's rests on an extended curve.", "HSE06": 1.49, "DD-r²SCAN": 1.57, "HISS": 1.71, "r²SCAN": 1.32}, {"member": "v_Ge in quartz-type GeO₂", "note": "-3 is never the stable charge. Its own record has further notes. HSE06's and r²SCAN's rest on an extended curve.", "HSE06": 1.92, "DD-r²SCAN": 2.15, "HISS": 2.15, "r²SCAN": 1.45}, {"member": "v_Hf in Hf₀.₅Zr₀.₅O₂ in hafnia's polar orthorhombic form, with Hf and Zr in alternate (001) planes", "note": "-3 is never the stable charge. Its own record has further notes.", "HSE06": 1.53, "DD-r²SCAN": 1.62, "HISS": 1.78, "r²SCAN": 1.18}, {"member": "v_Zr in Hf₀.₅Zr₀.₅O₂ in hafnia's polar orthorhombic form, with Hf and Zr in alternate (001) planes", "note": "-3 is never the stable charge. Its own record has further notes.", "HSE06": 1.54, "DD-r²SCAN": 1.64, "HISS": 1.75, "r²SCAN": 1.18}, {"member": "v_Hf in monoclinic HfO₂", "note": "-3 is never the stable charge. Its own record has further notes. r²SCAN's rests on an extended curve.", "HSE06": 1.46, "DD-r²SCAN": 1.56, "HISS": 1.67, "r²SCAN": 1.16}, {"member": "v_Si in β-Si₃N₄", "note": "Its own record has further notes.", "HSE06": 0.83, "DD-r²SCAN": 0.89, "r²SCAN": 0.73}, {"member": "v_Hf in polar orthorhombic HfO₂", "note": "-3 is never the stable charge. Its own record has further notes.", "HSE06": 1.53, "DD-r²SCAN": 1.64, "HISS": 1.74, "r²SCAN": 1.17}, {"member": "v_Si in zircon, ZrSiO₄", "note": "-3 is never the stable charge. Its own record has further notes.", "HSE06": 1.6, "DD-r²SCAN": 1.74, "HISS": 1.81, "r²SCAN": 1.24}, {"member": "v_Zr in zircon, ZrSiO₄", "note": "-3 is never the stable charge. Its own record has further notes.", "HSE06": 1.26, "DD-r²SCAN": 1.49, "HISS": 1.6}, {"member": "v_Si in orthorhombic Si₂N₂O", "note": "Its own record has further notes.", "HSE06": 0.92, "DD-r²SCAN": 1.07, "HISS": 1.08, "r²SCAN": 0.82}, {"member": "v_Hf in hafnon, HfSiO₄", "note": "-3 is never the stable charge. Its own record has further notes.", "HSE06": 1.23, "DD-r²SCAN": 1.49, "HISS": 1.59, "r²SCAN": 0.54}]}, {"quantity": "the classical barrier to capturing an electron, in eV, where the level is in the gap and the curves give one under 2.5", "methods_and_checks": ["DFT, in supercells of 120 to 224 sites, with the screened hybrid HSE06, r²SCAN with 1/ε∞ of exact exchange (DD-r²SCAN), the middle-range hybrid HISS and plain r²SCAN. Each has its own band edges and its own curves, along the line between the two charges' minima. A small v is a vacancy. These missed their lab check: half of 16 in HSE06 were 0.12 to 2.3 eV where the measured activation energy is under 0.09, so a high one doesn't show that the real capture is slow."], "members": [{"member": "v_Sn in rutile SnO₂", "note": "Its own record has further notes.", "DD-r²SCAN": 0.06, "HISS": 0.06, "r²SCAN": 0.05}, {"member": "v_Ti in tetragonal SrTiO₃", "note": "-3 is never the stable charge. Its own record has further notes."}, {"member": "v_Ti in rutile TiO₂", "note": "-3 is never the stable charge. Its own record has further notes."}, {"member": "v_Ti in anatase TiO₂", "note": "-3 is never the stable charge.", "HISS": 0.09}, {"member": "v_Ge in rutile GeO₂", "note": "Its own record has further notes.", "HSE06": 0.01, "DD-r²SCAN": 0.06, "HISS": 0.06}, {"member": "v_Zr in monoclinic ZrO₂", "note": "-3 is never the stable charge. Its own record has further notes.", "DD-r²SCAN": 0.69, "r²SCAN": 0.41}, {"member": "v_Ge in quartz-type GeO₂", "note": "-3 is never the stable charge. Its own record has further notes.", "HSE06": 0.01, "HISS": 0.03, "r²SCAN": 0.06}, {"member": "v_Hf in Hf₀.₅Zr₀.₅O₂ in hafnia's polar orthorhombic form, with Hf and Zr in alternate (001) planes", "note": "-3 is never the stable charge. Its own record has further notes."}, {"member": "v_Zr in Hf₀.₅Zr₀.₅O₂ in hafnia's polar orthorhombic form, with Hf and Zr in alternate (001) planes", "note": "-3 is never the stable charge. Its own record has further notes."}, {"member": "v_Hf in monoclinic HfO₂", "note": "-3 is never the stable charge. Its own record has further notes."}, {"member": "v_Si in β-Si₃N₄", "note": "Its own record has further notes."}, {"member": "v_Hf in polar orthorhombic HfO₂", "note": "-3 is never the stable charge. Its own record has further notes."}, {"member": "v_Si in zircon, ZrSiO₄", "note": "-3 is never the stable charge. Its own record has further notes."}, {"member": "v_Zr in zircon, ZrSiO₄", "note": "-3 is never the stable charge. Its own record has further notes."}, {"member": "v_Si in orthorhombic Si₂N₂O", "note": "Its own record has further notes."}, {"member": "v_Hf in hafnon, HfSiO₄", "note": "-3 is never the stable charge. Its own record has further notes."}]}, {"quantity": "the classical barrier to capturing a hole, in eV, where the level is in the gap and the curves give one under 2.5", "methods_and_checks": ["DFT, in supercells of 120 to 224 sites, with the screened hybrid HSE06, r²SCAN with 1/ε∞ of exact exchange (DD-r²SCAN), the middle-range hybrid HISS and plain r²SCAN. Each has its own band edges and its own curves, along the line between the two charges' minima. A small v is a vacancy. These missed their lab check: half of 16 in HSE06 were 0.12 to 2.3 eV where the measured activation energy is under 0.09, so a high one doesn't show that the real capture is slow."], "members": [{"member": "v_Sn in rutile SnO₂", "note": "Its own record has further notes. HSE06's is 0.3 to 0.5, by where the extension begins. DD-r²SCAN's and HISS's rest on an extended curve."}, {"member": "v_Ti in tetragonal SrTiO₃", "note": "-3 is never the stable charge. Its own record has further notes. HSE06's, DD-r²SCAN's and HISS's rest on an extended curve.", "HISS": 0.08}, {"member": "v_Ti in rutile TiO₂", "note": "-3 is never the stable charge. Its own record has further notes. HSE06's, DD-r²SCAN's and HISS's rest on an extended curve."}, {"member": "v_Ti in anatase TiO₂", "note": "-3 is never the stable charge. HSE06's, DD-r²SCAN's, HISS's and r²SCAN's rest on an extended curve.", "HSE06": 0.01, "DD-r²SCAN": 0.0, "HISS": 0.0, "r²SCAN": 0.07}, {"member": "v_Ge in rutile GeO₂", "note": "Its own record has further notes. HSE06's is 0.1 to 0.3, by where the extension begins. DD-r²SCAN's, HISS's and r²SCAN's rest on an extended curve. In HSE06 the range of the hole's barrier includes an extension from a point at which two orbitals seem to mix, which tends to be too high."}, {"member": "v_Zr in monoclinic ZrO₂", "note": "-3 is never the stable charge. Its own record has further notes. HSE06's, DD-r²SCAN's, HISS's and r²SCAN's rest on an extended curve.", "HSE06": 0.02, "DD-r²SCAN": 0.09, "r²SCAN": 0.0}, {"member": "v_Ge in quartz-type GeO₂", "note": "-3 is never the stable charge. Its own record has further notes. HSE06's, HISS's and r²SCAN's rest on an extended curve."}, {"member": "v_Hf in Hf₀.₅Zr₀.₅O₂ in hafnia's polar orthorhombic form, with Hf and Zr in alternate (001) planes", "note": "-3 is never the stable charge. Its own record has further notes. HSE06's, DD-r²SCAN's, HISS's and r²SCAN's rest on an extended curve.", "HSE06": 0.01, "DD-r²SCAN": 0.05, "HISS": 0.06, "r²SCAN": 0.02}, {"member": "v_Zr in Hf₀.₅Zr₀.₅O₂ in hafnia's polar orthorhombic form, with Hf and Zr in alternate (001) planes", "note": "-3 is never the stable charge. Its own record has further notes. HSE06's, DD-r²SCAN's, HISS's and r²SCAN's rest on an extended curve.", "HSE06": 0.02, "r²SCAN": 0.05}, {"member": "v_Hf in monoclinic HfO₂", "note": "-3 is never the stable charge. Its own record has further notes. HSE06's, HISS's and r²SCAN's rest on an extended curve.", "HSE06": 0.06, "r²SCAN": 0.04}, {"member": "v_Si in β-Si₃N₄", "note": "Its own record has further notes. HSE06's is over 2.5."}, {"member": "v_Hf in polar orthorhombic HfO₂", "note": "-3 is never the stable charge. Its own record has further notes. HSE06's, DD-r²SCAN's, HISS's and r²SCAN's rest on an extended curve.", "HSE06": 0.03, "r²SCAN": 0.09}, {"member": "v_Si in zircon, ZrSiO₄", "note": "-3 is never the stable charge. Its own record has further notes. HSE06's, DD-r²SCAN's and HISS's rest on an extended curve."}, {"member": "v_Zr in zircon, ZrSiO₄", "note": "-3 is never the stable charge. Its own record has further notes. HSE06's, DD-r²SCAN's, HISS's and r²SCAN's rest on an extended curve.", "HSE06": 0.05}, {"member": "v_Si in orthorhombic Si₂N₂O", "note": "Its own record has further notes. HSE06's is over 2.5."}, {"member": "v_Hf in hafnon, HfSiO₄", "note": "-3 is never the stable charge. Its own record has further notes. HSE06's is 0.1 to 0.3, by where the extension begins. DD-r²SCAN's, HISS's and r²SCAN's rest on an extended curve. In HSE06 the range of the hole's barrier includes an extension from a point at which two orbitals seem to mix, which tends to be too high."}]}]}